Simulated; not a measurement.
{"formula": "Y2Co(SO4)2(TeO3)2", "space_group": "P-1", "property": "vacancy", "of": {"defect": "Te vacancy", "charge": 0}, "method": {"name": "r²SCAN+U (U = 2.3 eV on Co) supercell, relaxed in a fixed cell", "program": "dft", "known_error": ""}, "notes": ["It is in a ferromagnetic supercell of 105 atoms that repeats every 10.9 Å.", "No start put an electron or a hole on a chosen atom, so a lower state in which one is trapped may have been missed.", "In the compound the chemical potential of Te is at most its element's, and wherever it is lower, the vacancy costs less by as much.", "Only the neutral defect was calculated, though in a crystal with a gap a charged one may cost less.", "The values leave out spin–orbit coupling.", "The remaining notes are on the crystal's structure and ground state.", "In our tests on oxides, the gap in r²SCAN with a U missed measured ones by 0.5 eV on average, and was about as often too wide as too narrow.", "r²SCAN+U can choose the wrong magnetic order, or give one to a crystal that really has none."], "caution": "The crystal's structure or ground state is in some doubt; see the notes after the results.", "structure": {"cell": {"a": 5.264, "b": 7.811, "c": 8.091, "alpha": 64.54, "beta": 72.82, "gamma": 85.86}, "sites": [["Y", "2i", 0.0813, 0.2517, 0.5181], ["Co", "1a", 0, 0, 0], ["Te", "2i", 0.5156, 0.2731, 0.8386], ["S", "2i", 0.2332, 0.7548, 0.7488], ["O", "2i", 0.0929, 0.5943, 0.7552], ["O", "2i", 0.1301, 0.7748, 0.929], ["O", "2i", 0.1796, 0.9254, 0.5859], ["O", "2i", 0.2498, 0.5612, 0.3963], ["O", "2i", 0.2526, 0.9228, 0.169], ["O", "2i", 0.276, 0.1942, 0.7491], ["O", "2i", 0.4789, 0.2711, 0.2865]], "relaxed_in": "r²SCAN+U (U = 2.3 eV on Co)", "starting_structure": "a calculated one from the Materials Cloud three-dimensional crystals database, as copied in the data set Massive Atomic Diversity"}, "values": {"formation_energy_with_its_atom_put_in_its_element_eV": 6.1, "the_same_with_no_atom_moved_eV": 9.46, "element_as": "trigonal Te (space group P3_121)", "change_of_net_moment_muB": 0.0}, "ground_state": {"method": "r²SCAN+U", "program": "dft", "energy_above_hull_meV_per_atom": 0, "magnetic_order": "ferromagnetic", "kind_of_order_is_decided_in_this_method": false}, "notes_on_the_results": {"notes": ["Relaxing moves the nearest atoms: 3 O by between 0.67 Å inwards and 0.17 Å outwards. That counts only the distance from the site, and the whole move is up to 1.24 Å. The distances that shorten by 0.4 Å or more, to under 3.6 Å, are 1 O–O from 2.62 to 1.33 Å, 1 Co–O from 4.02 to 2.89 Å, 1 O–O from 3.65 to 2.88 Å and 1 O–O from 3.45 to 2.92 Å.", "The crystal's gap in r²SCAN+U is 3.66 eV, and the vacancy leaves 1.0 empty states in it, about 1.7 eV above the valence band, and 1.0 empty states in it, about 2.2 eV above the valence band, and 1.0 empty states in it, about 2.5 eV above the valence band, and 1.0 empty states in it, about 3.1 eV above the valence band. Further empty levels lie down to about 0.2 eV under the conduction band, and its filled levels lie up to about 0.1 eV above the valence band.", "A learned potential (PET-OMat) gave DFT its first guess. It also pushed the atoms around this vacancy to look for other minima, and the lowest that it reached in that way led DFT to the form that counts. Such a search can miss a still lower one. Six further starting structures for DFT had a new bond between two of the vacancy's anions, or one anion moved into the empty site. Those gave no clearly lower form. Also relaxed: the same site from a starting structure with an anion in the empty site, 0.12 eV higher (its largest move is O's 1.65 Å, its shortest new contact is O–O at 1.42 Å and its highest filled level lies about 0.6 eV above the valence band); the same site from a starting structure with an anion in the empty site, 0.43 eV higher (its largest move is O's 2.03 Å, its shortest new contact is O–O at 1.44 Å and its highest filled level lies about 1.2 eV above the valence band); the same site from a starting structure with bonded anions, 0.53 eV higher (its largest move is O's 1.40 Å, its shortest new contact is O–O at 1.32 Å and its highest filled level lies about 0.8 eV above the valence band); the same site from a starting structure with an anion in the empty site, 0.62 eV higher; the same site from a starting structure with bonded anions, 1.08 eV higher; the same site from its first guess, 1.44 eV higher; the same site from the undistorted crystal, 2.07 eV higher.", "The remaining notes are on the crystal's structure and ground state.", "The magnetic order is undecided, since the lowest states are too close to rank with confidence."]}, "run_times": {"this_property": ["The learned potential PET-OMat, relaxations of a supercell with a vacancy (104 atoms, 1 defect position): 4.0 min on 16 vCPUs (AMD EPYC).", "r²SCAN+U relaxation in a fixed cell, 10 runs (6 k-points, spin-polarised): from 86 s (105 atoms, 6 steps) to 35 min (104 atoms, 23 steps) on 16 vCPUs, summing to 1.9 h.", "r²SCAN+U single point, 5 runs (spin-polarised): from 12 s (21 atoms, 60 k-points) to 4.5 min (104 atoms, 12 k-points) on 16 vCPUs, summing to 12 min.", "Together these used 35 vCPU-hours.", "Its runs, timed or not, include those on the perfect crystal, but not any shared ones behind its element's energy."]}}